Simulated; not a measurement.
{"material": "amorphous Si₆₅Sr₃₅ oxynitride with 59% N", "family": "silicate glasses and oxynitrides", "design": {"base": "Si", "second": "Sr", "second_percent": 35, "third": null, "third_percent": 0, "fourth": null, "fourth_percent": 0, "nitrogen": 59}, "nominal_atomic_percent": {"N": 33.06, "O": 22.97, "Si": 28.58, "Sr": 15.39}, "method": "One cell of this glass, which learned potentials quenched from the melt and DFT then relaxed. One cell's values scatter about the glass's. Springs kept the hot anions from pairing. So fast a quench leaves more disorder than a real glass has, and the composition may really crystallise or unmix. VASP then calculated the cells in r²SCAN+rVV10 at one k-point, without spin. A cell counts as relaxed if no force is over 0.15 eV/Å. A learned potential proposes how the ions follow a strain or a field, and directions in which it slides are pinned. That can leave one cell's modulus a fifth too high. The moduli are Voigt's averages, an upper bound. Neighbours are counted within 1.32 times the cation's usual distance to its three nearest anions, and their means are over the cations. The mean bond length averages each kind of bond's median. The formation energy is from the elements' crystals and molecules, whose runs had their own cutoff and k-meshes, with no correction. The electrons' responses are plain r²SCAN's. The spectrum is of independent electrons on a finer mesh, with the empty bands raised by HSE06's shift. Tauc's line is fitted where α is 30,000 to 200,000 per cm, and no gap is given where it ends well below the cells' lowest transitions. The index is at 633 nm, from ε∞ in a finite field, with that spectrum's dispersion.", "check_against_measurements": {"summary": "Against measurements on dense films and bulk glasses of oxides and oxynitrides, this method's mean error, and its root-mean-square error in a change, were: density 1% low and 5% (45 cases); Young's modulus 18% low and 21% (29 cases); index 1% high and 3% (34 cases); dielectric constant κ 3% low and 37% (76 cases); Tauc gap 13% low and 23% (31 cases, and 1 with no value). Over amorphous materials of all sorts, they were 1% high and 2% for 50 bond lengths, and 1% high and 13% for 53 coordination numbers. No formation energy or thermal conductivity was compared.", "properties": {"density": {"bar": "met", "least_change_taken_as_resolved": "12%"}, "Young's modulus": {"bar": "missed, with an error in a change of 21% (23% among films), against a bar of 11% and 64% for predicting no change", "least_change_taken_as_resolved": "26%"}, "refractive index": {"bar": "missed, with an error in a change of 4.1% among films, against a bar of 3.5% and 19% for predicting no change", "least_change_taken_as_resolved": "7%"}, "dielectric constant κ": {"bar": "missed, with an error in a change of 37% (45% among films), against a bar of 15% and 90% for predicting no change", "least_change_taken_as_resolved": "45%"}, "Tauc gap": {"bar": "missed, with an error in a change of 23%, against a bar of 9% and 39% for predicting no change", "least_change_taken_as_resolved": "26%"}, "mean bond length": {"bar": "missed, with an error in a change of 2.7% among films, against a bar of 2% and 22% for predicting no change", "least_change_taken_as_resolved": "4%"}, "mean coordination number": {"bar": "missed, with an error in a change of 13% (15% among films), against a bar of 10% and 69% for predicting no change", "least_change_taken_as_resolved": "17%"}}}, "atoms_in_the_cell": {"N": 32, "O": 23, "Si": 28, "Sr": 15}, "density_g_per_cm3": 3.572, "youngs_modulus_gpa": 120.399, "mean_coordination": 4.86, "mean_bond_length_angstrom": 2.14, "formation_energy_ev_per_atom": -2.007, "static_dielectric_constant": 9.815, "refractive_index": 1.874, "tauc_gap_ev": 4.154, "bulk_modulus_gpa": 86.23, "shear_modulus_gpa": 47.502, "electronic_dielectric_constant": 3.407, "hse06_gap_between_levels_at_gamma_ev": 3.551, "failures": [], "structure_from_the_learned_potential": {"cubic_cell_side_angstrom": 11.059, "positions_angstrom": {"N": [[5.342, 8.119, 6.725], [8.568, 1.785, 8.459], [7.209, 5.862, 6.168], [5.616, 3.597, 1.892], [8.499, 11.045, 10.581], [7.015, 9.892, 1.715], [4.739, 10.325, 3.244], [7.035, 3.57, 4.32], [0.864, 6.326, 10.224], [8.214, 8.02, 6.974], [2.399, 3.387, 6.34], [9.713, 6.438, 4.749], [2.732, 4.986, 3.834], [4.746, 1.896, 4.172], [10.935, 0.781, 4.935], [4.089, 10.546, 5.941], [4.81, 4.658, 5.832], [3.429, 5.371, 0.071], [0.691, 1.893, 11.027], [0.941, 4.719, 1.487], [5.648, 7.086, 0.495], [0.432, 7.333, 6.702], [10.266, 9.153, 4.745], [7.302, 2.59, 10.699], [2.099, 3.852, 9.787], [6.818, 1.591, 6.178], [1.089, 7.352, 3.769], [6.454, 6.728, 8.814], [3.408, 7.26, 2.18], [9.493, 2.922, 6.443], [2.808, 2.606, 2.028], [5.291, 1.175, 1.403]], "O": [[0.376, 10.097, 7.052], [0.946, 8.649, 0.653], [9.797, 4.328, 8.827], [6.205, 0.589, 9.066], [4.668, 4.395, 8.785], [8.972, 0.029, 6.396], [2.755, 8.662, 7.235], [8.15, 5.94, 10.656], [0.968, 8.727, 9.108], [3.538, 7.796, 4.771], [8.352, 4.507, 2.181], [4.531, 2.723, 10.646], [2.432, 0.657, 4.17], [3.196, 7.943, 10.522], [7.682, 8.485, 10.387], [9.483, 9.168, 1.106], [0.853, 2.989, 3.671], [6.303, 5.728, 3.573], [2.628, 1.267, 8.991], [0.629, 0.787, 2.328], [2.537, 0.087, 0.79], [0.315, 2.289, 8.393], [7.097, 0.884, 3.476]], "Si": [[6.893, 7.004, 10.449], [0.949, 1.333, 3.852], [9.846, 2.877, 8.087], [3.972, 8.819, 6.048], [1.12, 8.647, 7.437], [8.555, 6.867, 5.816], [1.75, 1.417, 1.184], [1.487, 2.267, 9.606], [8.074, 9.682, 0.414], [10.392, 10.467, 5.749], [4.071, 0.249, 4.43], [1.858, 3.951, 2.694], [4.019, 6.864, 0.672], [1.527, 7.858, 10.46], [6.673, 7.235, 7.244], [6.034, 11.039, 2.401], [7.609, 1.149, 9.77], [2.665, 6.793, 3.628], [4.471, 2.356, 2.473], [6.244, 4.954, 5.086], [6.469, 1.977, 4.585], [3.801, 4.068, 10.093], [1.689, 5.074, 11.051], [3.302, 4.247, 5.302], [11.009, 7.613, 5.009], [8.428, 1.612, 6.708], [5.911, 2.552, 0.521], [6.87, 4.361, 2.764]], "Sr": [[6.712, 10.234, 7.084], [9.691, 3.958, 4.284], [9.248, 10.689, 2.998], [4.268, 10.902, 10.347], [9.586, 7.164, 9.056], [2.224, 9.507, 2.555], [10.489, 7.027, 1.862], [9.547, 3.741, 0.262], [0.932, 4.906, 7.61], [10.923, 10.595, 10.571], [1.806, 1.017, 6.708], [4.642, 2.386, 7.393], [5.731, 7.99, 2.902], [7.187, 4.353, 8.724], [4.04, 6.723, 8.451]]}}, "structure_relaxed_by_dft": {"cubic_cell_side_angstrom": 11.069, "positions_angstrom": {"N": [[5.351, 8.139, 6.733], [8.561, 1.798, 8.474], [7.222, 5.86, 6.184], [5.62, 3.602, 1.9], [8.515, 11.068, 10.615], [7.001, 9.896, 1.707], [4.728, 10.335, 3.242], [7.031, 3.568, 4.328], [0.89, 6.327, 10.191], [8.22, 8.037, 6.967], [2.402, 3.388, 6.339], [9.726, 6.44, 4.751], [2.742, 4.984, 3.827], [4.746, 1.896, 4.179], [10.928, 0.8, 4.935], [4.09, 10.564, 5.946], [4.81, 4.685, 5.837], [3.442, 5.374, 0.063], [0.691, 1.89, 11.035], [0.95, 4.729, 1.472], [5.664, 7.085, 0.502], [0.413, 7.341, 6.711], [10.284, 9.162, 4.733], [7.318, 2.602, 10.728], [2.108, 3.849, 9.785], [6.822, 1.582, 6.19], [1.099, 7.353, 3.778], [6.453, 6.734, 8.823], [3.416, 7.271, 2.178], [9.505, 2.926, 6.456], [2.807, 2.601, 2.035], [5.293, 1.177, 1.406]], "O": [[0.383, 10.105, 7.039], [0.949, 8.635, 0.648], [9.812, 4.334, 8.842], [6.212, 0.604, 9.101], [4.691, 4.384, 8.796], [8.982, 0.025, 6.408], [2.757, 8.666, 7.226], [8.169, 5.965, 10.663], [0.98, 8.745, 9.109], [3.552, 7.81, 4.768], [8.361, 4.496, 2.192], [4.539, 2.72, 10.658], [2.422, 0.649, 4.18], [3.211, 7.941, 10.526], [7.677, 8.51, 10.379], [9.476, 9.158, 1.112], [0.849, 2.996, 3.659], [6.322, 5.738, 3.583], [2.633, 1.268, 9.002], [0.624, 0.788, 2.327], [2.53, 0.079, 0.793], [0.315, 2.288, 8.399], [7.093, 0.876, 3.481]], "Si": [[6.898, 7.023, 10.453], [0.944, 1.338, 3.852], [9.849, 2.875, 8.103], [3.981, 8.832, 6.05], [1.122, 8.656, 7.435], [8.57, 6.862, 5.827], [1.751, 1.42, 1.184], [1.486, 2.267, 9.614], [8.073, 9.694, 0.412], [10.399, 10.484, 5.74], [4.067, 0.251, 4.43], [1.864, 3.958, 2.682], [4.03, 6.868, 0.67], [1.54, 7.861, 10.454], [6.679, 7.243, 7.252], [6.027, 11.046, 2.4], [7.624, 1.163, 9.798], [2.677, 6.796, 3.625], [4.474, 2.358, 2.48], [6.254, 4.958, 5.099], [6.469, 1.972, 4.598], [3.808, 4.065, 10.102], [1.702, 5.081, 11.043], [3.309, 4.259, 5.305], [11.023, 7.621, 5.011], [8.436, 1.614, 6.718], [5.917, 2.555, 0.529], [6.872, 4.362, 2.771]], "Sr": [[6.722, 10.246, 7.133], [9.699, 3.956, 4.293], [9.255, 10.705, 2.978], [4.275, 10.903, 10.375], [9.604, 7.198, 9.062], [2.203, 9.516, 2.565], [10.499, 7.031, 1.88], [9.555, 3.793, 0.259], [0.909, 4.902, 7.595], [10.941, 10.59, 10.606], [1.797, 1.025, 6.719], [4.651, 2.362, 7.438], [5.733, 8.0, 2.923], [7.212, 4.371, 8.754], [4.028, 6.683, 8.433]]}}, "run_times": ["melt and quench on the learned potential PET-MAD-S 1.6 (with VASP's single points, to correct its pressure), 6 runs (98 to 103 atoms): 5,401 to 7,709 s each on 4 vCPUs (AMD EPYC).", "r²SCAN+rVV10 relaxation in VASP, 6 runs (98 to 103 atoms): 229 to 1,197 s each on 16 vCPUs (AMD EPYC, Intel Xeon).", "r²SCAN response to a field in VASP, 4 runs (98 to 102 atoms): 790 to 1,811 s each on 16 vCPUs (AMD EPYC, Intel Xeon).", "r²SCAN+rVV10 force constants in VASP, 4 runs (98 to 102 atoms): 509 to 974 s each on 16 vCPUs (AMD EPYC, Intel Xeon).", "r²SCAN+rVV10 elastic constants in VASP, 6 runs (98 to 103 atoms): 538 to 1,644 s each on 16 vCPUs (AMD EPYC, Intel Xeon).", "HSE06 levels in VASP, 4 runs (98 to 102 atoms): 187 to 261 s each on 16 vCPUs (AMD EPYC).", "r²SCAN optical spectrum in VASP, 4 runs (98 to 102 atoms): 465 to 752 s each on 16 vCPUs (AMD EPYC, Intel Xeon)."]}